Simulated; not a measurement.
{"formula": "NaCd2GaF8", "space_group": "Cmmm", "property": "band gap", "method": {"name": "HSE06, without phonons or spin–orbit coupling, but for the values that name the coupling", "program": "dft"}, "notes": ["HSE06's band edges were sought on its k-mesh, at points where the ground state's bands lie at or near their edges, and where its own levels pointed to a narrower gap. So a place that symmetry doesn't fix is usually taken from those bands, and is only rough.", "Coordinates of k are in the reciprocal axes of the conventional cell."], "structure": {"cell": {"a": 6.97, "b": 6.99, "c": 6.802}, "sites": [["Na", "2a", 0, 0, 0], ["Cd", "4l", 0, 0.5, 0.2521], ["Ga", "2d", 0, 0, 0.5], ["F", "4g", 0.3069, 0, 0], ["F", "4h", 0.2785, 0, 0.5], ["F", "8n", 0, 0.1833, 0.2971]], "relaxed_in": "r²SCAN", "starting_structure": "a calculated one from the Alexandria database"}, "values": {"band_gap_eV": 5.97, "gap_type": "indirect, but nearly direct", "valence_top_at": "near k = (0.38, 0, 0)", "conduction_bottom_at": "Γ", "least_direct_gap_eV": 5.99, "least_direct_gap_at": "Γ", "band_gap_with_spin_orbit_eV": 5.97}, "ground_state": {"method": "r²SCAN", "program": "dft", "energy_above_hull_meV_per_atom": 32, "band_gap_eV": 4.56, "magnetic_order": "none"}, "notes_on_the_results": {"notes": ["Spin–orbit coupling doesn't change the gap in r²SCAN on this structure, and so is taken not to change HSE06's."], "on_the_method": {"known_error": "In our tests on ten ionic halides to which it gave 4 to 6 eV, HSE06 was 1.1 to 2.6 eV narrower than the measured band gap."}}, "run_times": {"this_property": ["HSE06 single point with band energies (12 atoms, 32 k-points, bands at 1 k-point): 13 s on 16 vCPUs (Intel Xeon).", "r²SCAN+SOC single point with band energies (12 atoms, 72 k-points, with a search for the band edges over many further k-points): 18 s on 16 vCPUs (Intel Xeon).", "Together these used 8.3 vCPU-minutes.", "Of these, the runs added for a study of the band edges with spin–orbit coupling (methods run: r²SCAN+SOC) used 4.8 vCPU-minutes.", "A calculation may also rest on runs that weren't added for it."]}}